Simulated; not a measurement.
{"formula": "AgP3Se6", "space_group": "C2", "property": "relaxed structure and formation energy", "method": {"name": "r²SCAN+rVV10", "program": "dft", "known_error": "On layered crystals in our tests, it missed measured formation enthalpies by 0.08 eV per atom and volumes by 1.9% on average. Its competing phases and elements may have used any of our builds. Put on one zero, their energies agreed within 0.13 meV per atom in nine of ten, but about one magnetic run in fifty ended in another state."}, "notes": ["A learned potential took the relaxation's first steps, and DFT finished it. No distortion of lower symmetry was looked for, except any that an order of spins or orbitals brings, so the crystal may be unstable against one.", "The hull is built from a list of measured and predicted phases of these elements, in the same method. Most of those were relaxed by a learned potential and then loosely by DFT, which in a few left the potential's cell as it was.", "In our tests the cohesive energies of 22 transition metals missed by 0.4 eV per atom on average, and a compound carries its elements' errors in proportion.", "A label such as P1 counts that element's sites, in the structure's order.", "The formation energy is relative to fcc Ag, black P (measured enthalpies usually start from red P or else from white P, which lies higher) and trigonal Se.", "Our list of phases has no other structure of this formula, so none was compared.", "r²SCAN+rVV10 puts Cu's and Ag's filled d levels too high, so such a compound's gap is typically 0.6 to 1.1 eV too narrow, and can close."], "caution": "Some of these results are doubtful; see the notes after them.", "structure": {"cell": {"a": 6.254, "b": 11.385, "c": 6.98, "beta": 105.9}, "sites": [["Ag", "2a", 0, 0, 0], ["P", "2a", 0, 0.3367, 0], ["P", "4c", 0.0501, 0.6828, 0.1655], ["Se", "4c", 0.2197, 0.5225, 0.2793], ["Se", "4c", 0.2402, 0.341, 0.747], ["Se", "4c", 0.224, 0.1976, 0.2397]], "relaxed_in": "r²SCAN+rVV10", "before_relaxation": {"source": "a calculated one, made by putting other elements into a structure from the Materials Project or the Crystallography Open Database and relaxing it with the learned potential PET-OMat", "space_group": "C2", "cell": {"a": 6.406, "b": 11.217, "c": 7.78, "beta": 105.21}, "sites": [["Ag", "2a", 0, 0, 0], ["P", "2a", 0, 0.3351, 0], ["P", "4c", 0.0472, 0.6694, 0.1497], ["Se", "4c", 0.213, 0.4968, 0.233], ["Se", "4c", 0.2342, 0.3258, 0.7682], ["Se", "4c", 0.2385, 0.1878, 0.2297]]}}, "values": {"formation_energy_eV_per_atom": -0.079, "energy_above_hull_meV_per_atom": 13, "cohesive_energy_eV_per_atom": 3.08, "band_gap_eV": 1.03, "gap_is_direct": false, "least_direct_gap_eV": 1.33, "density_g_per_cm3": 4.69, "volume_Å3_per_atom": 23.9, "magnetic_order": "none", "dimensions_of_bonding": 2, "is_polar": true, "nearest_neighbours_Å": {"P–Se": 2.15, "Ag–Se": 2.73}, "neighbours": {"Ag": "6 Se (2 at 2.73, 2 at 2.92 and 2 at 2.97 Å) [AgSe₆ octahedron, angles 79 to 97°]", "P1": "4 Se (2 at 2.45 and 2 at 2.61 Å)", "P2": "3 Se (1 at 2.15, 1 at 2.21 and 1 at 2.24 Å) and 1 P at 2.22 Å", "Se1": "1 P at 2.15 Å and 1 Ag at 2.97 Å (P–Se–Ag 99°)", "Se2": "2 P at 2.21 and 2.61 Å and 1 Ag at 2.73 Å", "Se3": "2 P at 2.24 and 2.45 Å (106° apart) and 1 Ag at 2.92 Å"}, "lowest_mixture_of_other_formulas": [{"formula": "P2Se3", "space_group": "P2_1/c", "share_of_atoms": 0.531, "formation_energy_eV_per_atom": -0.069, "structure_is_by_analogy": true}, {"formula": "Ag2PSe3", "space_group": "P2_12_12_1", "share_of_atoms": 0.3, "formation_energy_eV_per_atom": -0.162, "structure_is_from": "the Materials Project"}, {"formula": "P2Se7", "space_group": "P-1", "share_of_atoms": 0.169, "formation_energy_eV_per_atom": -0.041, "structure_is_by_analogy": true}], "energy_above_that_mixture_meV_per_atom": 13}, "notes_on_the_results": {"notes": ["The crystal's relaxation moved far from the starting structure.", "Through its 6 Se, Ag shares an edge with 1 P, and corners with 8 P. Through its 4 Se, P1 shares an edge with 1 Ag, and corners with 2 Ag and 4 P (P–Se–P 102 to 106°). Through its 3 Se, P2 shares corners with 3 Ag and 2 P (P–Se–P 102 to 106°).", "The strongest bonds, judged by their lengths, form layers, and the shortest contact between those is Se–Se at 3.83 Å.", "No moments survive from a start with parallel spins.", "The band gap is indirect, from the zone-boundary point k = (0, 0, 0.5) to a point near k = (0.36, 1, −0.32). The least direct gap lies at a point near k = (0.41, 1, −0.33). Here k is in the reciprocal axes of the conventional cell."]}, "run_times": {"relaxation_and_ground_state": ["The learned potential PET-MAD, first guess at the structure, which DFT may not use (10 atoms): 10 s on 4 vCPUs (AMD EPYC).", "r²SCAN+rVV10 single point (10 atoms, 36 k-points, spin-polarised): 16 s on 4 vCPUs (AMD EPYC).", "r²SCAN+rVV10 relaxation, 2 runs (10 atoms): 18 s (180 k-points, 6 steps) and 20 s (36 k-points, 13 steps) on 16 vCPUs (AMD EPYC).", "r²SCAN+rVV10 single point with band energies (10 atoms, 45 k-points, bands at 77 k-points): 10 s on 16 vCPUs (AMD EPYC).", "r²SCAN+rVV10 single point with band energies (10 atoms, 45 k-points, bands at 16 k-points): 14 s on 4 vCPUs (AMD EPYC).", "Together these used 15 vCPU-minutes."]}}